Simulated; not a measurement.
{"formula": "V2CoAl", "space_group": "I4/mmm", "property": "orbital make-up of the electronic states", "method": {"name": "r²SCAN, with Löwdin's projections of the states", "program": "our DFT code", "known_error": "In our tests on 61 crystals, our DFT code and VASP agreed within 0.05 eV on a centre and 1 point on a share nine times in ten, but another choice of orbitals often changes a share by 10 to 60% of itself, and typically moves a centre by 0.1 eV, or by 0.3 for an early metal's d and 0.7 for a metal's p."}, "notes": ["Our DFT code projects the states on free atoms' orbitals, made orthogonal by Löwdin's method, and our own script averages over energy, so counts and shares are approximate.", "A shell's centre is the mean energy of the middle 80% of its filled states, over all its element's atoms, and its marks are the means around their 10% and 90% points. Its count includes its share of the bonds, so a formally empty shell has one too.", "Energies are from the Fermi level, and states are counted down to −12 eV, or −17 for V 3d and Al 3p. A shell may have gaps between its marks, so its centre is a mean and needn't be a level. Weight in a distant band can pull a mark far out, and the centre too.", "Densities of states are of both spins, and are converged to about 5%, except beside narrow peaks and in dips. Those at the Fermi level are averaged over about 0.1 eV, so beside a steep edge they take in its tail.", "The rest of the states lies in shells that aren't named, such as most elements' outer s, or in no orbital, as between the atoms. Most metals' empty p shells aren't projected on, so their neighbours' counts and shares take in part of that weight.", "The remaining notes are on the crystal's structure and ground state.", "r²SCAN puts the magnetic metals Cr, Fe and Co too low in energy beside many of their compounds, so one that has been made can seem unstable, most of all where that element is among its competing phases.", "r²SCAN can give a metal moments that are too large, or that the real one lacks, and can choose the wrong order."], "structure": {"cell": {"a": 4.059, "c": 12.262}, "sites": [["V", "4c", 0, 0.5, 0], ["V", "4e", 0, 0, 0.1284], ["Co", "4d", 0, 0.5, 0.25], ["Al", "4e", 0, 0, 0.3597]], "relaxed_in": "r²SCAN", "starting_structure": "a calculated one from the Alexandria database"}, "values": {"filled_shells": {"V 3d": {"electrons_per_atom": 4.0, "centre_eV": -1.64, "lower_mark_eV": -3.7, "upper_mark_eV": -0.4}, "Co 3d": {"electrons_per_atom": 7.9, "centre_eV": -2.22, "lower_mark_eV": -3.8, "upper_mark_eV": -0.8}, "Al 3p": {"electrons_per_atom": 2.6, "centre_eV": -3.17, "lower_mark_eV": -5.7, "upper_mark_eV": -0.9}}, "states_at_the_fermi_level_per_eV_per_atom": 0.63, "mean_states_per_eV_per_atom_in_ranges_from_the_fermi_level": {"−1.5 to 0 eV": 1.13, "−0.3 to 0 eV": 0.92, "0 to 0.3 eV": 0.5, "0 to 1.5 eV": 0.76}, "shares_at_the_fermi_level_percent": {"V 3d": 61, "Co 3d": 23, "Al 3p": 9, "the rest": 8}, "states_at_the_fermi_level_per_eV_per_atom_of_its_element": {"V 3d": 0.77, "Co 3d": 0.58, "Al 3p": 0.22}}, "ground_state": {"method": "r²SCAN", "program": "our DFT code", "energy_above_hull_meV_per_atom": 55, "magnetic_order": "ferromagnetic"}, "notes_on_the_results": {"notes": ["Within 1.5 eV of the Fermi level the density of states, per eV and atom and averaged over about 0.1 eV, is highest (1.50) at the upper end of that range. Within 1.5 eV of the Fermi level it is lowest (0.46) at +0.15 eV."]}, "run_times": {"this_property": ["Our DFT code, r²SCAN single point with density of states (8 atoms, 9×9×9 k-mesh, 17×17×17 k-mesh for the density of states, spin-polarised): 48 s on 16 vCPUs (Intel Xeon)."]}}